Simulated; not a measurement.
{"formula": "BaZnO2", "space_group": "P3_121", "property": "point defect", "of": {"defect": "Cl on O's site"}, "method": {"name": "r²SCAN supercell at one k-point, searched from several starting structures in PBEsol, relaxed in VASP, given its energies by single points in our DFT code, corrected for its size, and set against HSE06's band edges", "program": "VASP 6.6.1 for the supercells' structures, with our DFT code for their energies, our DFT code for the band edges and the permittivity, and pydefect 0.10.1 for the correction", "known_error": "Twenty donors' levels were 0.15 eV from measured ones on average, but the seven deeper than 0.1 eV were 0.4 off and the worst 1.4; formation energies were 0.5 eV off for Schottky and Frenkel pairs, nearly all in halides, and a like calculation of neutral oxygen vacancies was 0.8 eV off. All those tests but the oxygen vacancies' had VASP's energies for the supercells, and not our DFT code's. The cells weren't relaxed again in our DFT code, which would usually change the energies only slightly."}, "notes": ["Charges from +1 to −1 were calculated, in a supercell of 72 atoms whose images lie 10.2 Å apart. There, at one mean-value k-point, away from Γ, VASP relaxed eight defect structures with PBEsol, and then, with r²SCAN, the best at each charge that the defect held. A relaxation stops, often at its first step in the second functional, once it is predicted to gain under 4 meV more in the first or 8 meV in the second, and that gain is counted. One that runs out of steps may have up to 50 meV left. The size correction (after Kumagai and Oba) uses a static permittivity of 13.2 to 14.4 by axis.", "The remaining notes are on the crystal's structure and ground state.", "The gap in r²SCAN is typically 20 to 30% too narrow, by our tests."], "caution": "Some of these results are doubtful; see the notes after them.", "structure": {"cell": {"a": 5.88, "c": 6.729}, "sites": [["Ba", "3a", 0.3458, 0, "1/3"], ["Zn", "3b", 0.4162, 0, "5/6"], ["O", "6c", 0.1269, 0.7035, 0.9592]], "relaxed_in": "r²SCAN", "starting_structure": "a measured one from the Crystallography Open Database"}, "values": {"host_band_gap_eV": 3.94, "stable_charges": [1, 0], "further_charges_may_be_stable": true, "transition_levels": [{"charges": "+1/0", "above_valence_band_eV": null, "below_conduction_band_eV": null}], "formation_energy_with_fermi_level_at_valence_band_top_eV": {"+1": -1.1, "0": null}, "formation_energy_with_fermi_level_in_mid_gap_eV": 0.87, "growth_for_these_energies": {"favours_the_defect": "most", "chemical_potentials_from_elements_at_0_K_eV": {"Cl": -3.23, "O": -3.24}, "in_equilibrium_with": ["solid ZnO from the Materials Project", "solid BaZn₁₃ from the Materials Project", "solid Ba₄OCl₆ from the Materials Project"]}, "unpaired_electrons": {"+1": 0, "0": 1}}, "ground_state": {"method": "r²SCAN", "program": "our DFT code", "energy_above_hull_meV_per_atom": 0, "magnetic_order": "none"}, "notes_on_the_results": {"notes": ["Aligned by the mean electrostatic potential, HSE06's valence-band top lies 0.83 eV below r²SCAN's, and its conduction-band bottom 0.29 eV above r²SCAN's, whose gap is 2.82 eV with the supercell's settings. Unless it is said below, a deep level stays put while those edges move, so its depth changes by that edge's shift.", "The formation energies and levels are from single points in our DFT code with r²SCAN, at the same k-point, on the structures that VASP relaxed: the perfect cell's and the defect's at a charge of +1, and also as the trapped electron distorts it. The elements' energies are our DFT code's too, as the chemical potentials are. The structures, the spins, the orbitals that decide which states count and the relaxation that follows a capture are VASP's. So are r²SCAN's own gap and band edges above.", "It isn't known whether the defect can turn negative.", "At a charge of +1, it has 2 Zn at 2.28 to 2.58 Å and 3 Ba at 2.91 to 3.26 Å, where O had 2 Zn at 1.92 to 2.02 Å and 3 Ba at 2.66 to 2.96 Å, and lies 0.3 Å off the site. At a charge of 0 the defect has the localised electron. 30% of its orbital is on one Zn, with 26% in all on two O nearby. The Zn's 3 bonds to O, of 1.87 to 1.97 Å, lengthen by between 0.07 and 0.13 Å, and its bond to Cl, of 2.58 Å, lengthens by 0.47 Å. The Zn moves 0.52 Å relative to those neighbours.", "The following capture's numbers are only for information, and aren't settled, since the energy of one of its two charges isn't. At a charge of 0 the defect can capture a hole from the valence-band top, which frees 3.64 eV. The atoms then move, by 5.6 amu^½ Å in mass-weighted distance, and give 1.24 eV to phonons, so the emission peaks at 2.40 eV. Of that relaxation, 0.24 eV is the correction for the cell's size, mostly for the ions' polarisation beyond it. The motion and its forces are only those within the cell. By the forces that set off that motion, the phonons' mean energy is 41 meV, and so the Huang–Rhys factor is 30. That makes the band 0.53 eV wide at half its height in the cold, and 0.66 eV at 300 K. The two states' parabolas cross 1.2 eV up, which is the classical barrier to capture without light. Any error in HSE06's gap passes into these energies.", "At a charge of 0 the electron is loosely trapped. In our tests such ones came out up to 1.1 eV deeper than in HSE06, so that charge's energy and levels aren't settled.", "These numbers aren't settled, and are only for information. With the Fermi level at the valence-band top, the formation energy came out at 2.54 eV at a charge of 0. A localised carrier's energy is from an orbital of the distorted cell without it, and moves with its band edge from r²SCAN to HSE06. Counted from the valence-band top, the runs put the level (+1/0) at 3.64 eV.", "Cl₂ and O₂ are taken as no richer than at 1000 K and 1 bar, and all else is at 0 K. With the Fermi level less than 1.10 eV above the valence-band top its energy is below zero, so it would form until it had pushed the Fermi level back.", "Only the nearest neighbours are listed, so longer bonds may be left out. HSE06 often makes so wide a gap too narrow, by a few tenths of an eV or, in the widest, by over 2 eV, so levels may lie further from one edge or both than is given, and one just inside the true gap may be missed. The edges' error also passes into the formation energies of charged states, and of those with a shallow or localised carrier."]}, "run_times": {"this_property": ["Our DFT code, r²SCAN single point, 4 runs: from 11 s (12 atoms, 4×4×4 k-mesh) to 34 s (72 atoms, 1 k-point) on 4 vCPUs (Intel Xeon), summing to 1.7 min.", "Our DFT code, HSE06 single point with band energies (12 atoms, 4×4×4 k-mesh, bands at 1 k-point): 26 s on 16 vCPUs (AMD EPYC).", "Our DFT code, r²SCAN single point with band energies, 2 runs (12 atoms, 5×5×5 k-mesh): 8 s (bands at 4 k-points) and 26 s (bands at 16 k-points) on 4 vCPUs.", "Our DFT code, r²SCAN DFPT Γ-point phonons, permittivity and Born charges with their ground state (12 atoms, 100 k-points, 100-point k-mesh for the density and further k-points of its own for the field's response): 86 s on 4 vCPUs (AMD EPYC 9R45).", "pydefect, finite-size charge corrections, 11 runs: 2 to 4 s each on 4 vCPUs, summing to 31 s.", "Its runs, timed or not, include those on the perfect crystal, and any on an element, but not those behind its hull of competing phases."]}}